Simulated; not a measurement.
{"formula": "K3U2ZrO9", "space_group": "P3m1", "property": "orbital make-up of the electronic states", "method": {"name": "r²SCAN+U (U = 1 eV on uranium), with Löwdin's projections of the states", "program": "dft", "known_error": "We haven't tested it with a U on an f shell, and without a U another choice of orbitals often changes a share by 10 to 60% of itself, and typically moves a centre by 0.1 eV, or by 0.3 for an early metal's d and 0.7 for a metal's p."}, "notes": ["The DFT code projects the states on free atoms' orbitals, made orthogonal by Löwdin's method, and our own script averages over energy, so counts and shares are approximate.", "A shell's centre is the mean energy of the middle 80% of its filled states, over all its element's atoms, and its marks are the means around their 10% and 90% points. Its count includes its share of the bonds, so a formally empty shell has one too.", "What a shell has below the lowest energy that is counted, as in the 2s bands of N, O and F, is left out, so its count can be short.", "Energies are from the valence-band top, and states are counted down to −12 eV, or −17 for K 3p. A shell may have gaps between its marks, so its centre is a mean and needn't be a level. Weight in a distant band can pull a mark far out, and the centre too.", "The U lowers the filled states of the shell that it acts on and raises the empty ones, so these figures depend on its size.", "In reality the 5f states of U are much changed by spin–orbit coupling and by correlation, which are left out, so their figures are only a rough guide.", "The shares of the highest filled and the lowest empty state are means over any states that are degenerate with them. Those within 0.3 eV can differ, since a flatter band nearby can outweigh that state.", "Most metals' empty p shells aren't projected on, so their neighbours' counts and shares take in part of that weight.", "The d shell of U is wide enough to take in part of the neighbours' states, so its weight in the filled states can be too high.", "The remaining notes are on the crystal's structure and ground state.", "The ground state's moments on uranium are the spins alone, without the orbital moments that spin–orbit coupling brings. The real moments on uranium, and their order, may be quite different, or they may vanish.", "In our tests on UO₂, CeO₂ and CeF₃, the gap in r²SCAN+U was about 1 to 3 eV too narrow (against the measured gaps in Chen and Kaltsoyannis, J. Phys. Chem. C 126, 11426, 2022; Lukens et al., Chemical Science, 2023; and Itoh et al., Journal of Luminescence, 2009).", "With spin–orbit coupling a gap in r²SCAN+U is usually too narrow, so it needn't be nearer the real one than the gap without.", "r²SCAN+U can choose the wrong magnetic order, or give one to a crystal that really has none.", "With a U, an order of the f orbitals can distort a crystal far more than it really does."], "caution": "The crystal's structure or ground state is in some doubt; see the notes after the results.", "values": {"filled_shells": {"K 3p": {"electrons_per_atom": 6.0, "centre_eV": -12.66, "lower_mark_eV": -12.7, "upper_mark_eV": -12.6}, "U 6d": {"electrons_per_atom": 1.6, "centre_eV": -3.89, "lower_mark_eV": -4.9, "upper_mark_eV": -2.8}, "U 5f": {"electrons_per_atom": 2.5, "centre_eV": -2.27, "lower_mark_eV": -3.7, "upper_mark_eV": 0.0}, "Zr 4d": {"electrons_per_atom": 1.7, "centre_eV": -3.68, "lower_mark_eV": -4.8, "upper_mark_eV": -2.4}, "O 2p": {"electrons_per_atom": 4.7, "centre_eV": -2.83, "lower_mark_eV": -4.4, "upper_mark_eV": -1.4}}, "shares_within_0.3_eV_of_the_valence_band_top_percent": {"U 5f": 100}, "shares_within_0.3_eV_of_the_conduction_band_bottom_percent": {"U 5f": 100}, "shares_of_the_highest_filled_state_percent": {"U 5f": 100}, "shares_of_the_lowest_empty_state_percent": {"U 5f": 100}, "other_spins_edge_below_the_valence_band_top_eV": 1.07, "other_spins_edge_above_the_conduction_band_bottom_eV": 0.03, "top_and_bottom_have_opposite_spins": true}, "structure": {"cell": {"a": 5.982, "c": 7.337}, "sites": [["K", "1a", 0, 0, 0], ["K", "1b", "1/3", "2/3", 0.3264], ["K", "1c", "2/3", "1/3", 0.6634], ["U", "1a", 0, 0, 0.488], ["U", "1b", "1/3", "2/3", 0.8366], ["Zr", "1c", "2/3", "1/3", 0.1669], ["O", "3d", 0.1697, 0.8303, 0.6666], ["O", "3d", 0.4988, 0.5012, 0.9941], ["O", "3d", 0.8317, 0.1683, 0.3252]], "relaxed_in": "r²SCAN+U (U = 1 eV on uranium)", "starting_structure": "a calculated one from the Alexandria database"}, "ground_state": {"method": "r²SCAN+U", "program": "dft", "energy_above_hull_meV_per_atom": 5, "magnetic_order": "ferromagnetic", "kind_of_order_is_decided_in_this_method": false}, "notes_on_the_results": {"notes": ["The highest energy at which K 3p holds most of the states is −12.52 eV, and the next band begins 7.20 eV above that.", "The remaining notes are on the crystal's structure and ground state.", "The crystal's relaxation began in space group P-3m1 with 15 atoms in the primitive cell, and didn't keep that symmetry.", "The magnetic order is undecided, since the lowest states are too close to rank with confidence.", "The electrons with a U may settle in several states, and this is the lowest that a search found in this cell."]}, "run_times": {"this_property": ["r²SCAN+U single point with density of states (15 atoms, 100 k-points, 968-point k-mesh for the density of states, spin-polarised): 71 s on 16 vCPUs (Intel Xeon)."]}}